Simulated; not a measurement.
{"formula": "Li6TiI8", "space_group": "R-3m", "property": "orbital make-up of the electronic states", "method": {"name": "r²SCAN+U+rVV10 (U = 1.4 eV on Ti), with Löwdin's projections of the states", "program": "our DFT code", "known_error": "In our tests on eleven compounds of Cr to Ni, VASP's U, which acts on other orbitals than our DFT code's, gave the d states 1 to 9 points more of the valence edge, in one made the lowest empty state another band's, and moved the d states' centre up by up to 0.4 eV and the anion's p down by up to 0.6 in the five where those were compared, while another choice of orbitals often changes a share by 10 to 60% of itself."}, "notes": ["Our DFT code projects the states on free atoms' orbitals, made orthogonal by Löwdin's method, and our own script averages over energy, so counts and shares are approximate.", "A shell's centre is the mean energy of the middle 80% of its filled states, over all its element's atoms, and its marks are the means around their 10% and 90% points. Its count includes its share of the bonds, so a formally empty shell has one too.", "Energies are from the valence-band top, and states are counted down to −17 eV. A shell may have gaps between its marks, so its centre is a mean and needn't be a level. Weight in a distant band can pull a mark far out, and the centre too.", "The U lowers the filled states of the shell that it acts on and raises the empty ones, so these figures depend on its size.", "The shares of the highest filled and the lowest empty state are means over any states that are degenerate with them. Those within 0.3 eV can differ, since a flatter band nearby can outweigh that state.", "The rest of the states lies in shells that aren't named, such as most elements' outer s, or in no orbital, as between the atoms. Most metals' empty p shells aren't projected on, so their neighbours' counts and shares take in part of that weight.", "These states are calculated without spin–orbit coupling, which would split I 5p.", "The remaining notes are on the crystal's structure and ground state.", "In our tests on five chlorides and bromides, the gap in r²SCAN with a U was up to 1.5 eV too narrow.", "r²SCAN+U+rVV10 can choose the wrong magnetic order, or give one to a crystal that really has none.", "With a U, an order of the d orbitals can distort a crystal far more than it really does."], "caution": "The crystal's structure or ground state is in some doubt; see the notes after the results.", "structure": {"cell": {"a": 8.44, "c": 20.602}, "sites": [["Li", "9d", 0.5, 0, 0.5], ["Li", "9e", 0.5, 0, 0], ["Ti", "3a", 0, 0, 0], ["I", "6c", 0, 0, 0.2498], ["I", "18h", 0.1649, 0.8351, 0.0821]], "relaxed_in": "r²SCAN+U+rVV10 (U = 1.4 eV on Ti)", "starting_structure": "a calculated one from the Open Quantum Materials Database"}, "values": {"filled_shells": {"Ti 3d": {"electrons_per_atom": 2.7, "centre_eV": -0.85, "lower_mark_eV": -3.5, "upper_mark_eV": 0.0}, "I 5p": {"electrons_per_atom": 5.6, "centre_eV": -2.7, "lower_mark_eV": -4.0, "upper_mark_eV": -1.6}}, "shares_within_0.3_eV_of_the_valence_band_top_percent": {"Ti 3d": 84, "I 5p": 14, "the rest": 2}, "shares_within_0.3_eV_of_the_conduction_band_bottom_percent": {"Ti 3d": 91, "I 5p": 4, "the rest": 5}, "shares_of_the_highest_filled_state_percent": {"Ti 3d": 84, "I 5p": 15, "the rest": 1}, "shares_of_the_lowest_empty_state_percent": {"Ti 3d": 90, "I 5p": 3, "the rest": 7}}, "ground_state": {"method": "r²SCAN+U+rVV10", "program": "our DFT code", "energy_above_hull_meV_per_atom": 2, "magnetic_order": "antiferromagnetic", "kind_of_order_is_decided_in_this_method": false}, "notes_on_the_results": {"notes": ["The remaining notes are on the crystal's structure and ground state.", "The crystal's structure is within 0.1 Å of space group Fm-3m.", "The crystal's relaxation began in space group Fm-3m with 15 atoms in the primitive cell, and didn't keep that symmetry.", "The magnetic order is undecided, since the lowest states are too close to rank with confidence. The spins lie 8.4 Å or more apart and hardly couple, so they would be paramagnetic at all but the lowest temperatures.", "The gap depends on the order: in r²SCAN+U+rVV10 and on the same k-points, another state, with a net moment of 2.0 μB per formula unit, has a gap that is 0.11 eV narrower.", "The electrons with a U may settle in several states, and this is the lowest that a search found in this cell."]}, "run_times": {"this_property": ["Our DFT code, r²SCAN+U+rVV10 single point with density of states (30 atoms, 3×3×3 k-mesh, 245-point k-mesh for the density of states, spin-polarised): 6.1 min on 16 vCPUs (Intel Xeon)."]}}